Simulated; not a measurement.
{"formula": "TiNi6Zn3", "space_group": "P2_1/m", "property": "relaxed structure and formation energy", "method": {"name": "r²SCAN", "program": "dft", "known_error": "On alloys and other crystals with few anions or none in our tests, it missed measured formation enthalpies by 0.05 eV per atom and volumes by 1.5% on average. Its competing phases and elements may have used any of our builds. Put on one zero, their energies agreed within 0.13 meV per atom in nine of ten, but about one magnetic run in fifty ended in another state."}, "notes": ["A learned potential took the relaxation's first steps, and DFT finished it. No distortion of lower symmetry was looked for, except any that an order of spins or orbitals brings, so the crystal may be unstable against one.", "The hull is built from a list of measured and predicted phases of these elements, in the same method. Most of those were relaxed by a learned potential and then loosely by DFT, which in a few left the potential's cell as it was.", "In our tests the cohesive energies of 22 transition metals missed by 0.4 eV per atom on average, and a compound carries its elements' errors in proportion.", "The states at the Fermi level are averaged over about 0.1 eV.", "A label such as Ni1 counts that element's sites, in the structure's order.", "The formation energy is relative to ω-Ti (lower in r²SCAN than its usual form), ferromagnetic fcc Ni and hcp Zn.", "Our list of phases has no other structure of this formula, so none was compared."], "values": {"formation_energy_eV_per_atom": -0.278, "energy_above_hull_meV_per_atom": 60, "cohesive_energy_eV_per_atom": 3.98, "band_gap_eV": 0.0, "states_at_fermi_level_per_eV_per_atom": 0.45, "unenhanced_sommerfeld_coefficient_mJ_per_K2_per_mol_of_atoms": 1.07, "density_g_per_cm3": 8.54, "volume_Å3_per_atom": 11.59, "magnetic_order": "none", "dimensions_of_bonding": 3, "is_polar": false, "nearest_neighbours_Å": {"Ti–Ni": 2.43, "Ni–Zn": 2.44, "Ni–Ni": 2.48}, "neighbours": {"Ti": "10 Ni at 2.43 to 2.69 Å and 2 Ti at 2.91 Å [cuboctahedron]", "Ni1 and Ni4": "5 Ni at 2.48 to 2.66 Å, 4 Zn at 2.49 to 2.58 Å and 3 Ti at 2.51 to 2.69 Å [cuboctahedron]", "Ni2": "1 Ti at 2.43 Å, 5 Zn (3 at 2.46 and 2 at 2.50 Å) and 6 Ni (2 at 2.52, 2 at 2.60 and 2 at 2.66 Å) [cuboctahedron]", "Ni3": "7 Zn (2 at 2.49, 4 at 2.50 and 1 at 2.55 Å) and 5 Ni (1 at 2.51, 2 at 2.60 and 2 at 2.63 Å) [cuboctahedron]", "Ni5": "2 Ti at 2.46 Å, 8 Ni at 2.48 to 2.56 Å and 2 Zn at 2.58 Å [cuboctahedron]", "Ni6": "1 Ti at 2.44 Å, 4 Zn (1 at 2.44, 1 at 2.47 and 2 at 2.50 Å) and 7 Ni at 2.50 to 2.64 Å [cuboctahedron]", "Zn1": "10 Ni at 2.44 to 2.58 Å and 2 Zn at 2.64 Å [cuboctahedron]", "Zn2 and Zn3": "8 Ni at 2.46 to 2.54 Å and 4 Zn at 2.64 to 2.65 Å [cuboctahedron]"}, "shortest_distances_of_other_pairs_Å": {"Ti–Zn": 3.37}, "lowest_mixture_of_other_formulas": [{"formula": "NiZn", "space_group": "P4/mmm", "share_of_atoms": 0.6, "formation_energy_eV_per_atom": -0.254, "structure_is_from": "the Materials Project"}, {"formula": "TiNi3", "space_group": "P6_3/mmc", "share_of_atoms": 0.4, "formation_energy_eV_per_atom": -0.465, "structure_is_from": "the Materials Project"}], "energy_above_that_mixture_meV_per_atom": 60}, "structure": {"cell": {"a": 7.7, "b": 3.694, "c": 8.175, "beta": 94.25}, "sites": [["Ti", "2e", 0.0604, 0.25, 0.3791], ["Ni", "2e", 0.1478, 0.25, 0.7035], ["Ni", "2e", 0.3592, 0.25, 0.3014], ["Ni", "2e", 0.5481, 0.25, 0.8983], ["Ni", "2e", 0.7505, 0.25, 0.4967], ["Ni", "2e", 0.8469, 0.25, 0.794], ["Ni", "2e", 0.9489, 0.25, 0.0916], ["Zn", "2e", 0.2486, 0.25, 0.0118], ["Zn", "2e", 0.448, 0.25, 0.6016], ["Zn", "2e", 0.6545, 0.25, 0.194]], "relaxed_in": "r²SCAN", "before_relaxation": {"source": "a calculated one from the Alexandria database", "space_group": "P2_1/m", "cell": {"a": 7.796, "b": 3.743, "c": 8.287, "beta": 94.32}, "sites": [["Ti", "2e", 0.0595, 0.25, 0.3796], ["Ni", "2e", 0.1473, 0.25, 0.7021], ["Ni", "2e", 0.3574, 0.25, 0.3011], ["Ni", "2e", 0.549, 0.25, 0.8982], ["Ni", "2e", 0.7524, 0.25, 0.4975], ["Ni", "2e", 0.8484, 0.25, 0.7933], ["Ni", "2e", 0.9491, 0.25, 0.0919], ["Zn", "2e", 0.2486, 0.25, 0.0112], ["Zn", "2e", 0.4485, 0.25, 0.6014], ["Zn", "2e", 0.654, 0.25, 0.1947]]}}, "notes_on_the_results": {"notes": ["No lower state came from starting with parallel or opposed spins."]}, "run_times": {"relaxation_and_ground_state": ["The learned potential PET-OMat, first guess at the structure, which DFT may not use (20 atoms): 11 s on 4 vCPUs (AMD EPYC).", "r²SCAN single point (20 atoms, 48 k-points, spin-polarised): 40 s on 4 vCPUs (Intel Xeon).", "r²SCAN single point, 13 runs: from 11 s (20 atoms, 150 k-points, light settings) to 2.5 min (40 atoms, 80 k-points, spin-polarised, light settings) on 16 vCPUs (Intel Xeon), summing to 11 min.", "r²SCAN relaxation (20 atoms, 160 k-points, 5 steps): 40 s on 16 vCPUs (Intel Xeon).", "r²SCAN single point with band energies (20 atoms, 210 k-points, bands at 265 k-points): 33 s on 16 vCPUs (Intel Xeon).", "Together these used 3.3 vCPU-hours."]}}